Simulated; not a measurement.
{"formula": "RbCu2VS4", "space_group": "Ama2", "property": "the band gap in LAK, TASK, mTASK or HLE17, semilocal stand-ins for a hybrid", "method": {"name": "a meta-GGA made for gaps, starting from the crystal as relaxed in r²SCAN", "program": "VASP 6.6.1", "settings": {"functional": "LAK"}, "run_in": "LAK", "in_general": "Each meta-GGA is self-consistent on the ground state's structure and magnetic order, without spin–orbit coupling. Against measured gaps, our mean signed errors for s–p semiconductors and for insulators over 4.5 eV were: TASK +0.1 and −0.5 eV, mTASK +0.4 and +0.5, LAK −0.2 and −2.4, HLE17 −0.3 and −1.7, and r²SCAN −0.6 and −2.5. All were low for oxides with empty d shells, and TASK averaged −0.7 in oxides and fluorides. VASP gives the levels, and our own scripts find the band edges. Any check in GPAW calls Libxc through a wrapper of our own for LAK and HLE17, and makes some of its PAW files afresh."}, "structure": {"cell": {"a": 7.404, "b": 18.397, "c": 5.391}, "sites": [["Rb", "4b", 0.25, 0.1826, 0], ["Cu", "4a", 0, 0, 0.2629], ["Cu", "4b", 0.25, 0.396, 0.2464], ["V", "4b", 0.25, 0.3934, 0.7468], ["S", "4b", 0.25, 0.2991, 0.5096], ["S", "4b", 0.25, 0.4927, 0.5137], ["S", "8c", 0.0095, 0.3942, 0.9814]], "relaxed_in": "r²SCAN", "starting_structure": "a measured one from the Crystallography Open Database"}, "values": {"band_gap_in_LAK_in_eV": 1.37, "excess_of_the_least_direct_gap_over_the_band_gap_in_LAK_in_eV": 0.12}, "notes_on_the_results": {"notes": ["Band gap in LAK, by VASP, on the structure that r²SCAN gave: 1.37 eV, indirect, from the zone-boundary point k = (0, 0.5, 0.5) to Γ. The least direct gap is 1.48 eV, at the zone-boundary point k = (0, 0.5, 0.5). Here k is in the reciprocal axes of the conventional cell.", "Band gap in r²SCAN itself, by our DFT code in the ground state: 1.28 eV, indirect, from the zone-boundary point k = (0, 0.5, 0.5) to Γ."]}, "run_times": {"this_calculation": ["VASP, LAK ground state and band-edge search (16 atoms, 36 k-points): 15 min on 16 vCPUs (AMD EPYC)."]}}